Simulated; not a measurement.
{"formula": "ZnGeAsP", "space_group": "Cc", "property": "point defect", "of": {"defect": "Zn vacancy"}, "method": {"name": "r²SCAN supercell at one k-point, searched from several starting structures in PBEsol, corrected for its size, and set against HSE06's band edges", "program": "VASP 6.6.1, with our DFT code for the band edges and the permittivity, and pydefect 0.10.1 for the correction"}, "notes": ["Charges from +2 to −2 were calculated, in a supercell of 48 atoms whose images lie 10.3 Å apart. There, at one mean-value k-point, away from Γ, VASP relaxed 26 defect structures with PBEsol, and then, with r²SCAN, the best at each charge that the defect held. A relaxation stops, often at its first step in the second functional, once it is predicted to gain under 4 meV more in the first or 8 meV in the second, and that gain is counted. One that runs out of steps may have up to 50 meV left. The size correction (after Kumagai and Oba) uses a static permittivity of 13.3 to 13.7 by axis.", "At a charge of 0 or above, the vacancy's holes can bond the anions around it in many ways. So further starting structures brought those anions together, or moved one towards the empty site. The most promising new structures, if any, were also relaxed in r²SCAN, and count where it finds them clearly lower. A still lower one isn't ruled out.", "The remaining notes are on the crystal's structure and ground state.", "The gap in r²SCAN is typically 20 to 30% too narrow, by our tests."], "caution": "Some of these results are doubtful; see the notes after them.", "structure": {"cell": {"a": 7.87, "b": 7.863, "c": 6.72, "beta": 125.5}, "sites": [["Zn", "4a", 0, 0.1345, 0], ["Ge", "4a", 0.0136, 0.3798, 0.5001], ["As", "4a", 0.1341, 0.1245, 0.7501], ["P", "4a", 0.1317, 0.3781, 0.2505]], "relaxed_in": "r²SCAN", "starting_structure": "a calculated one from the Open Quantum Materials Database"}, "values": {"host_band_gap_eV": 1.61, "stable_charges": [0, -2], "further_charges_may_be_stable": true, "transition_levels": [{"charges": "0/-2", "above_valence_band_eV": 0.26, "below_conduction_band_eV": 1.35}], "formation_energy_with_fermi_level_at_valence_band_top_eV": {"0": 2.35, "-2": 2.87}, "formation_energy_with_fermi_level_in_mid_gap_eV": 1.26, "growth_for_these_energies": {"favours_the_defect": "most", "chemical_potentials_from_elements_at_0_K_eV": {"Zn": -0.72}, "in_equilibrium_with": ["solid ZnGeAs₂ from the Materials Project", "solid GeAs₂ from the Materials Project"]}, "opposite_growth": {"chemical_potentials_from_elements_at_0_K_eV": {"Zn": -0.11}, "in_equilibrium_with": ["elemental Ge", "solid ZnGeP₂ from the Materials Project", "solid Zn₃P₂ from the Materials Project"], "adds_to_formation_energy_eV": 0.61}}, "ground_state": {"method": "r²SCAN", "program": "our DFT code", "energy_above_hull_meV_per_atom": 3, "magnetic_order": "none"}, "notes_on_the_results": {"notes": ["Aligned by the mean electrostatic potential, HSE06's valence-band top lies 0.23 eV below r²SCAN's, and its conduction-band bottom 0.21 eV above r²SCAN's, whose gap is 1.17 eV with the supercell's settings. Unless it is said below, a deep level stays put while those edges move, so its depth changes by that edge's shift.", "The level (0/−2) takes more than one electron at once (negative U), and there the charge −1 lies 0.16 eV higher by a hydrogen-like estimate.", "At a charge of −2, its 2 nearest P (at first 2.36 Å away) move about 0.2 Å inwards, and its 2 nearest As (at first 2.45 Å away) move about 0.25 Å inwards. At a charge of 0, one As atom nearby moves 2.2 Å, into the empty site, and then has 2 P at 2.41 to 2.50 Å and 1 As at 2.53 Å. At a charge of +2, one P atom nearby moves 2.4 Å, into the empty site, and then has 1 P at 2.27 Å and 2 As at 2.38 to 2.41 Å.", "These energies put the crystal 3 meV per atom above its competing phases of other formulas, which is within the functional's error, so it is taken as level with them, which narrows the chemical potentials' range or fixes them.", "At a charge of +2 the defect can capture an electron from the conduction-band bottom, which frees 1.31 eV. Its luminescence isn't settled, since its level (+2/+1) turns on whether one of its orbitals moves with a band edge, which is in doubt, so these numbers are only for information. The atoms then move, by 2.1 amu^½ Å in mass-weighted distance, and give 0.12 eV to phonons, so the emission peaks at 1.19 eV. By the forces that set off that motion, the phonons' mean energy is 24 meV, and so the Huang–Rhys factor is 5.0. That makes the band 0.13 eV wide at half its height in the cold, and 0.19 eV at 300 K. The two states' parabolas cross 2.9 eV up, which is the classical barrier to capture without light. Any error in HSE06's gap passes into these energies. This capture is at the level (+2/+1), 0.30 eV above the valence-band top and 1.31 eV below the conduction-band bottom. That isn't among the levels above, since the state at a charge of +1 misses being stable by 0.17 eV where it comes nearest. In that state, with one unpaired electron and 63% of the atoms' spin on two Ge, two As and one P, one P atom nearby moves 2.4 Å, into the empty site, and then has 1 P at 2.27 Å and 2 As at 2.39 to 2.42 Å.", "The energy at a charge of +2 turns on whether one of its orbitals shifts with a band edge from r²SCAN to HSE06, so neither that nor its levels are settled. Whether a charge more positive than 0 is stable isn't known, since that turns on an energy that this method can't give.", "These numbers aren't settled, and are only for information. With the Fermi level at the valence-band top, the formation energy came out at 2.08 eV at a charge of +2 and 2.38 eV at +1. Counted from the valence-band top, the runs put the level (+2/0) at 0.13 eV.", "With the Fermi level less than 0.18 eV below the conduction-band bottom its energy is below zero, so it would form until it had pushed the Fermi level back.", "At a charge of 0 it has in effect become As on Zn's site beside a vacancy of As. At a charge of +2 it has in effect become P on Zn's site beside a vacancy of P. No barrier to that change was calculated, so a plain vacancy may persist, with other levels. Only the nearest neighbours are listed, so longer bonds may be left out."], "on_the_method": {"known_error": "This sort of defect wasn't checked systematically, but donors' levels deeper than 0.1 eV were 0.4 eV from measured ones on average, and anion vacancies' 0.6 eV; formation energies were 0.5 eV off for Schottky and Frenkel pairs, nearly all in halides, and a like calculation of neutral oxygen vacancies was 0.8 eV off."}}, "run_times": {"this_property": ["Our DFT code, r²SCAN single point (8 atoms, 60 k-points): 8 s on 4 vCPUs (AMD EPYC).", "Our DFT code, HSE06 single point with band energies (8 atoms, 100 k-points, bands at 3 k-points): 98 s on 16 vCPUs (AMD EPYC).", "Our DFT code, r²SCAN single point with band energies (8 atoms, 128 k-points, bands at 4 k-points): 13 s on 4 vCPUs (AMD EPYC).", "Our DFT code, r²SCAN DFPT Γ-point phonons, permittivity and Born charges with their ground state (8 atoms, 128 k-points, 432-point k-mesh for the density and further k-points of its own for the field's response): 1.7 min on 16 vCPUs (AMD EPYC).", "pydefect, finite-size charge corrections, 18 runs: 2 to 3 s each on 4 vCPUs (AMD EPYC), summing to 46 s.", "Its runs, timed or not, include those on the perfect crystal, and any on an element, but not those behind its hull of competing phases."]}}